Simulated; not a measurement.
{"film": "amorphous Zr₂Al₂O₇", "guest": "Ca", "charge": "+2", "method": "Plane-wave PAW DFT in our DFT code, at Γ, in fixed periodic cells with one added atom of the guest. Many starts were proposed by a learned potential, and r²SCAN found every structure here, with a cutoff of 330 eV, coarse grids and a held total spin. Energies are single points at those structures, with a free spin and the program's search for lower electronic states, in r²SCAN, r²SCAN+rVV10 and PBEsol at 570 eV, and in HSE06 and DD-PBE0 at 510 eV. (The cutoffs are smooth, and the program's warnings quote their upper ends, 10% higher.) Another method may prefer another site, spin or path than r²SCAN's. DD-PBE0 is PBE0 with 1/ε∞ of exact exchange, here 0.26. A full shell with a wide gap was tested for a magnetic state only in r²SCAN. There is no spin–orbit coupling, and no thermal or zero-point term. A cell's highest filled and lowest empty Kohn–Sham levels are given where they lie at the guest, shifted for its images, which can put them outside the gap.", "cells": "The film is modelled by 6 periodic cells, with no surface, which were chosen from 8 for a low energy and a wide gap. First the learned potential PET-MAD-S 1.6 quenched them from the melt at a median rate of about 60 K/ps, with springs to keep hot anions from pairing. r²SCAN, in an earlier build of our DFT code, then aged each by keeping whichever of over 100 local disturbances lowered it, and r²SCAN+rVV10 relaxed it to zero stress. This record uses 2 of them.", "check_against_measurements": "This film and charge haven't been checked. In the method's main check, which it missed, singly charged ions' barriers in SiO₂ and As₂Se₃ were about a quarter too low. Six looser comparisons were from 56% too low to 31% too high, and four disputed or doubtful measurements were missed by factors of 2 to 9.", "known_errors": "Cells' barriers scatter by a median 21% of their mean. A missed chain leaves a barrier too high, and a missed site too low. Searched twice as hard from another seed, 11 barriers under 2.8 eV moved by a mean of 7% (37% at worst). Higher ones are usually too high: 11 moved by a mean of 12% (39% at worst), mostly downwards. The RPA, at r²SCAN's structures, differed from 113 full shells' barriers by a mean of 4%, and VASP's r²SCAN from 14 barriers by 1%. In cells four times as large, 9 barriers at charge +1 moved by a mean of 1.4%, and 3 other saddles weren't found again. Real films have rarer and deeper traps, and other defects, than a few small cells do.", "film_alone": {"atoms_in_a_cell": {"Al": 20, "O": 70, "Zr": 20}, "density_g_per_cm3": 4.74, "r²SCAN_permittivity_at_Γ_as_a_median_of_three_cells": {"static": 15.85, "optical": 3.91}, "gap_at_Γ_eV": {"r²SCAN": 4.27, "r²SCAN+rVV10": 4.26, "PBEsol": 3.74, "HSE06": 5.4, "DD-PBE0": 6.26}}, "definitions": "A cell's barrier is the highest top on the lowest chain of hops found that takes the guest from its lowest site to a site at least 10 Å away, and counts from the lowest site. The search, in r²SCAN, pulled the guest from the low sites in many directions, ran elastic bands between some of them, converged the saddles that mattered, and relaxed to both sides of each. The other methods were run only at the first site and r²SCAN's one or two highest tops, so they can miss their own highest. It's that atom's own barrier, with no field and no other defect. The charge is the whole cell's, and the barrier has no correction for its images. The film's strain energy is that of its atoms as they stand, with the guest taken away, over the untouched film. Its lasting change compares the last site with the first, each emptied and relaxed. Two of the film's atoms count as bonded up to 0.33 Å over their covalent radii's sum, unless both are Si, Ge, B or P and they share two or more N, O or C neighbours. A bond is listed as broken or made only if their distance also changes by over 0.5 Å, and a metal's contacts with metals, Si or Ge aren't listed.", "this_charge's_mean_energy_over_the_stablest_at_mid-gap_eV": {"r²SCAN": 0.0, "HSE06": 0.0}, "mean_barrier_eV": {"r²SCAN": 4.27, "r²SCAN+rVV10": 4.29, "PBEsol": 4.08, "HSE06": 4.28, "DD-PBE0": 4.29}, "methods_spread_percent_of_r²SCAN's": 5, "methods_agree_on_the_cells'_order": true, "rates": {"about": "log₁₀ of the rate a second of such a move, from each method's mean barrier, with an assumed prefactor of 10¹³ a second, no field, and the film and the charge unchanged. An error of 0.2 eV is 1.5 powers of ten at 400 °C.", "100 °C": {"r²SCAN": -44.7, "r²SCAN+rVV10": -44.9, "PBEsol": -42.1, "HSE06": -44.8, "DD-PBE0": -44.9, "r²SCAN's_slowest_and_fastest_cells": [-48.7, -40.7]}, "400 °C": {"r²SCAN": -19.0, "r²SCAN+rVV10": -19.1, "PBEsol": -17.5, "HSE06": -19.0, "DD-PBE0": -19.1, "r²SCAN's_slowest_and_fastest_cells": [-21.2, -16.8]}}, "by_cell": {"cell 1": {"search": "4 paths that a learned potential proposed, 367 pulls and 13 bands met 188 sites and 48 converged saddles, in 18,445 force calls, of which the last 2,314 gained little or nothing.", "barrier_eV": {"r²SCAN": 4.57, "r²SCAN+rVV10": 4.55, "PBEsol": 4.21, "HSE06": 4.69, "DD-PBE0": 4.7, "r²SCAN in VASP 6.6.1": 4.6}, "r²SCAN": {"lowest_site": {"film's_bonds_changed": {"broken": {"Al–O": 11, "Zr–O": 17}, "made": {"Al–O": 14, "Zr–O": 19}}, "neighbours_Å": "O 2.19, O 2.21, O 2.24, O 2.31, O 2.42, O 2.47", "guest's_Bader_charge_e": 1.56, "cell's_moment_μB": 0, "film's_strain_energy_eV": 2.96}, "highest_top": {"distance_from_the_lowest_site_Å": 5.2, "film's_bonds_changed_since_then": {"broken": {"Al–O": 14, "Zr–O": 8}, "made": {"Al–O": 11, "Zr–O": 10}}, "neighbours_Å": "O 2.18, O 2.26, O 2.29, O 2.29, O 2.40, O 2.56, Al 2.62, O 2.70, Zr 2.76, O 2.86", "guest's_Bader_charge_e": 1.51, "cell's_moment_μB": 0, "film's_strain_energy_eV": 4.5}, "hops": [{"top_is": "the highest point of a pull or a band, as no saddle converged", "neighbours_at_the_top_Å": "O 2.02, O 2.03, O 2.22, O 2.26, O 2.42, O 2.76", "neighbours_there_Å": "O 2.18, O 2.25, O 2.26, O 2.35, O 2.64, O 2.72, O 3.00", "guest_moves_Å": 0.7, "film's_largest_move_Å": 0.9}, {"top_is": "the highest point of a pull or a band, as no saddle converged", "neighbours_there_Å": "O 2.16, O 2.27, O 2.29, O 2.50, O 2.52, O 2.70, O 2.79", "guest_moves_Å": 0.2, "film's_largest_move_Å": 0.5}, {"top_is": "the highest point of a pull or a band, as no saddle converged", "neighbours_at_the_top_Å": "O 2.11, O 2.14, O 2.19, O 2.43, O 2.48, Al 2.62, O 2.79", "neighbours_there_Å": "O 2.14, O 2.28, O 2.30, O 2.32, O 2.45, O 2.58", "guest_moves_Å": 2.4, "film's_largest_move_Å": 1.7, "lesser_sites_passed": 1}, {"neighbours_at_the_top_Å": "O 2.14, O 2.19, O 2.21, O 2.28, O 2.70, O 2.90", "neighbours_there_Å": "O 2.14, O 2.28, O 2.29, O 2.39, O 2.49, O 2.54, O 2.54, O 2.90", "guest_moves_Å": 2.6, "film's_largest_move_Å": 1.6, "lesser_sites_passed": 3}, {"neighbours_at_the_top_Å": "O 2.18, O 2.26, O 2.29, O 2.29, O 2.40, O 2.56, Al 2.62, O 2.70, Zr 2.76, O 2.86", "neighbours_there_Å": "O 2.11, O 2.17, O 2.30, O 2.33, O 2.41, O 2.42, O 2.56, O 2.82", "guest_moves_Å": 6.3, "film's_largest_move_Å": 1.6, "lesser_sites_passed": 4}, {"neighbours_there_Å": "O 2.19, O 2.21, O 2.28, O 2.33, O 2.34, O 2.45", "guest_moves_Å": 2.0, "film's_largest_move_Å": 1.5, "lesser_sites_passed": 4}], "film's_bonds_changed_at_the_end": {"broken": {"Al–O": 10, "Zr–O": 13}, "made": {"Al–O": 11, "Zr–O": 12}}, "lasting_change_in_the_film_eV": 1.51}}, "cell 2": {"search": "12 paths that a learned potential proposed, 226 pulls and 10 bands met 157 sites and 58 converged saddles, in 13,122 force calls, of which the last 4,874 gained little or nothing.", "barrier_eV": {"r²SCAN": 3.98, "r²SCAN+rVV10": 4.03, "PBEsol": 3.95, "HSE06": 3.87, "DD-PBE0": 3.87}, "r²SCAN": {"lowest_site": {"film's_bonds_changed": {"broken": {"Zr–O": 3}, "made": {"Zr–O": 4}}, "neighbours_Å": "O 2.21, O 2.24, O 2.28, O 2.45, O 2.61, O 2.62, O 2.83", "guest's_Bader_charge_e": 1.6, "cell's_moment_μB": 0, "film's_strain_energy_eV": 2.55}, "highest_top": {"distance_from_the_lowest_site_Å": 7.8, "film's_bonds_changed_since_then": {"broken": {"Al–O": 5, "Zr–O": 9}, "made": {"Al–O": 2, "Zr–O": 10}}, "neighbours_Å": "O 2.12, O 2.27, O 2.40, O 2.45, O 2.48, O 2.87, O 2.90, Zr 2.93, O 3.00", "guest's_Bader_charge_e": 1.56, "cell's_moment_μB": 0, "film's_strain_energy_eV": 5.05}, "hops": [{"top_eV": 1.84, "neighbours_at_the_top_Å": "O 2.18, O 2.28, O 2.29, O 2.35, O 2.50, O 2.67, O 2.69, O 2.87", "next_site_eV": 0.87, "neighbours_there_Å": "O 2.17, O 2.28, O 2.28, O 2.39, O 2.45, O 2.68, O 2.75, O 2.81", "guest_moves_Å": 0.3, "film's_largest_move_Å": 1.6, "lesser_sites_passed": 1}, {"top_eV": 2.78, "neighbours_at_the_top_Å": "O 2.11, O 2.21, O 2.23, O 2.29, O 2.40, O 2.61, O 2.64, O 2.82", "next_site_eV": 1.34, "neighbours_there_Å": "O 2.19, O 2.26, O 2.27, O 2.29, O 2.41, O 2.59", "guest_moves_Å": 0.7, "film's_largest_move_Å": 1.0, "lesser_sites_passed": 2}, {"top_eV": 3.72, "neighbours_at_the_top_Å": "O 1.99, O 2.11, O 2.16, O 2.62, O 2.64", "next_site_eV": 0.91, "neighbours_there_Å": "O 2.28, O 2.28, O 2.31, O 2.33, O 2.37, O 2.40, O 2.60, O 2.80", "guest_moves_Å": 3.8, "film's_largest_move_Å": 2.0, "lesser_sites_passed": 2}, {"next_site_eV": 3.0, "neighbours_there_Å": "O 2.06, O 2.11, O 2.21, O 2.28, O 2.31, O 2.49", "guest_moves_Å": 3.1, "film's_largest_move_Å": 2.5, "lesser_sites_passed": 3}, {"top_eV": 3.98, "neighbours_at_the_top_Å": "O 2.12, O 2.27, O 2.40, O 2.45, O 2.48, O 2.87, O 2.90, Zr 2.93, O 3.00", "next_site_eV": 0.5, "neighbours_there_Å": "O 2.23, O 2.25, O 2.25, O 2.35, O 2.38, O 2.51, O 2.67, O 2.76", "guest_moves_Å": 2.9, "film's_largest_move_Å": 2.3, "lesser_sites_passed": 3}, {"top_eV": 3.0, "neighbours_at_the_top_Å": "O 2.18, O 2.18, O 2.32, O 2.41, O 2.54, Al 2.58, O 2.70", "next_site_eV": 0.08, "neighbours_there_Å": "O 2.16, O 2.24, O 2.32, O 2.50, O 2.58, O 2.60, O 2.76", "guest_moves_Å": 3.5, "film's_largest_move_Å": 3.0, "lesser_sites_passed": 2}], "film's_bonds_changed_at_the_end": {"broken": {"Al–O": 2}}, "lasting_change_in_the_film_eV": -0.11}}}, "doubts": ["Some of these results are doubtful; see the notes after them."], "notes_on_the_results": {"doubts": ["In cell 1 the guest leaves the film damaged, so a lower way probably exists, which may be a collective one.", "In cell 2 the guest leaves the film damaged, so a lower way probably exists, which may be a collective one."]}, "run_times": ["further relaxations at one charge, in r²SCAN at the searches' cutoff, in our DFT code, 2 runs (111 atoms): 1,024 to 1,065 s each on 8 vCPUs (AMD EPYC).", "a stretch of the search for hops, in r²SCAN at the searches' cutoff, in our DFT code, 8 runs (111 atoms): 3,362 to 8,798 s each on 16 vCPUs (AMD EPYC, Intel Xeon).", "searches for saddles and their ends with a learned potential, and not DFT, 4 runs (111 atoms): 734 to 838 s each on one shared H100.", "saddles from proposed paths, in r²SCAN at the searches' cutoff, in our DFT code, 2 runs (111 atoms): 1,359 to 3,441 s each on 8 vCPUs (AMD EPYC).", "bands that could complete a lower chain, in r²SCAN at the searches' cutoff, in our DFT code, 2 runs (111 atoms): 26 to 36 s each on one H100.", "single points in r²SCAN, with the search for lower states, in our DFT code, 8 runs (110 to 111 atoms): 107 to 480 s each on 8 vCPUs (AMD EPYC 9755).", "single points in r²SCAN, then r²SCAN+rVV10, then PBEsol, with the search for lower states, in our DFT code, 5 runs (111 atoms): 111 to 159 s each on 8 vCPUs (AMD EPYC 9755).", "single points in HSE06, then DD-PBE0, with the search for lower states, in our DFT code, 5 runs (111 atoms): 15 to 22 s each on one H100.", "relaxations of the film with the guest taken out, in r²SCAN at the searches' cutoff, in our DFT code, 2 runs (110 atoms): 399 to 473 s each on 4 vCPUs (AMD EPYC 9755)."]}